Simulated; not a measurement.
{"formula": "LaBiCu2O2Se2", "space_group": "P4mm", "property": "point defect", "of": {"defect": "Mg on Cu's site"}, "method": {"name": "HSE06 supercell at one k-point, with the atoms held where r²SCAN left them after a search in PBEsol, and corrected for its size", "program": "VASP 6.6.1, with our DFT code for the band gap and the permittivities, and pydefect 0.10.1 for the correction"}, "notes": ["Only the nearest neighbours are listed, so longer bonds may be left out.", "A shallow level's depth isn't the hybrid's own, since the model takes its mass and permittivity from the study in r²SCAN.", "The remaining notes are on the crystal's structure and ground state.", "r²SCAN binds monovalent Cu in oxides too weakly against divalent Cu and the metal, by about 0.1 eV for each Cu atom in our test against measurement. So it makes Cu₂O unstable against CuO and Cu, though the real one is stable.", "The ground state's two gaps alone don't show whether spin–orbit coupling has inverted the bands.", "r²SCAN puts Cu's and Ag's filled d levels too high, so such a compound's gap is typically 0.6 to 1.1 eV too narrow, and can close.", "With spin–orbit coupling a gap in r²SCAN is usually too narrow, unless the bands are inverted, so it needn't be nearer the real one than the gap without."], "caution": "Some of these results are doubtful; see the notes after them.", "structure": {"cell": {"a": 3.994, "c": 8.902}, "sites": [["La", "1a", 0, 0, 0], ["Bi", "1b", 0.5, 0.5, 0.2795], ["Cu", "2c", 0.5, 0, 0.6483], ["O", "2c", 0.5, 0, 0.1498], ["Se", "1a", 0, 0, 0.4843], ["Se", "1b", 0.5, 0.5, 0.8223]], "relaxed_in": "r²SCAN", "starting_structure": "a calculated one from the Open Quantum Materials Database"}, "values": {"host_band_gap_eV": 1.01, "stable_charges": [1, 0], "transition_levels": [{"charges": "+1/0", "above_valence_band_eV": 1.01, "below_conduction_band_eV": 0.0, "kind": "shallow donor"}]}, "ground_state": {"method": "r²SCAN", "program": "our DFT code", "energy_above_hull_meV_per_atom": 8, "magnetic_order": "none"}, "notes_on_the_results": {"notes": ["Charges from +1 to −1 were calculated, in a supercell of 64 atoms whose images lie 11.3 Å apart. There, at one mean-value k-point, away from Γ, VASP relaxed ten defect structures with PBEsol, and then, with r²SCAN, the best at each charge that the defect held. A relaxation stops, often at its first step in the second functional, once it is predicted to gain under 4 meV more in the first or 8 meV in the second, and that gain is counted. One that runs out of steps may have up to 50 meV left. The size correction (after Kumagai and Oba) uses a static permittivity of 23 to 63 by axis, from our DFT code's perturbation theory with r²SCAN. That functional gives this crystal a direct gap of only 0.48 eV, so the permittivity is a rough one, from a coarse k-mesh that avoids the points of high symmetry.", "VASP then ran HSE06 on two of the defect's structures and on the perfect cell, with the atoms held. Those are the states that were stable in r²SCAN or might become so, and the hybrid hasn't tested any other charge. The valence-band top is the perfect cell's highest level, moved by r²SCAN's step from its k-point to the true top, and the gap of 1.0 eV is HSE06's by our DFT code. These values leave out spin–orbit coupling, which narrows the ground state's gap by 0.22 eV.", "As the Fermi level rises through the gap, the defect's charge goes from +1 to 0. (+1/0) is shallow: no deeper state of its electron was found, and a hydrogen-like model with a calculated band mass of 0.2 free-electron masses binds it by under 0.01 eV. No negative state was found to be stable in the gap.", "Counting from the valence-band top, the study from r²SCAN's energies, in the same gap, has (+1/0) shallow, under 0.01 eV from the conduction-band bottom by a hydrogen-like model.", "At a charge of +1, it has 4 Se at 2.48 to 2.56 Å and 4 Cu at 2.95 Å, where Cu had 4 Se at 2.47 to 2.53 Å and 4 Cu at 2.82 Å.", "In HSE06 some of the charge is in a band at a charge of 0, so that state is left out.", "At a charge of −1 the extra electrons spread widely from each of the search's usual starting structures that settled in PBEsol, whose conduction band lies too low. So four distorted starting structures were relaxed again at a k-point where that band lies 0.81 eV higher. The lowest structure that kept those electrons localised gave no such state back at the usual k-point, with its atoms held. A DX centre isn't ruled out.", "These further numbers aren't settled. A state at a charge of 0 isn't counted, since some of the charge is in a band. If it is counted, then by HSE06's own states, at +1 and 0, (+1/0) lies 0.46 eV inside the conduction band. The energy of so spread an electron depends on the cell. At its one k-point, the perfect crystal's lowest empty level lies 0.70 eV above the conduction-band bottom, and the electron gains up to 0.12 eV by exchange with itself."], "on_the_method": {"known_error": "Twenty donors' levels were 0.13 eV from measured ones on average, but the eight deeper than 0.1 eV were 0.3 off and the worst 1.2."}}, "run_times": {"this_property": ["Our DFT code, r²SCAN single point, 2 runs (8 atoms): 7 s (64 k-points) and 7 s (294 k-points) on 4 vCPUs (AMD EPYC).", "Our DFT code, HSE06 single point with band energies (8 atoms, 147 k-points, bands at 1 k-point): 56 s on 16 vCPUs (AMD EPYC).", "Our DFT code, r²SCAN single point with band energies (8 atoms, 128 k-points, bands at 4 k-points): 9 s on 4 vCPUs (AMD EPYC).", "Our DFT code, r²SCAN DFPT permittivity and Born charges with their ground state (8 atoms, 64 k-points): 4.7 min on 4 vCPUs (AMD EPYC).", "Our DFT code, r²SCAN DFPT Γ-point phonons with their ground state (8 atoms, 64 k-points): 21 min on 4 vCPUs (AMD EPYC).", "pydefect, finite-size charge corrections, 11 runs: 2 to 3 s each on 4 vCPUs, summing to 25 s.", "Its runs, timed or not, include those on the perfect crystal, and the semilocal search for the defect's structures."]}}